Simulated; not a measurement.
{"formula": "Mg15Cu", "space_group": "P-6m2", "property": "electric field gradients and quadrupole couplings", "method": {"name": "r²SCAN", "program": "dft", "known_error": "In our tests on 74 crystals, 83 quadrupole couplings of various elements lay typically 10% from the measured ones, and within 25% four times in five, though small ones can be far off."}, "caution": "Some of these results are doubtful; see the notes after them.", "values": {"sites": null}, "structure": {"cell": {"a": 6.275, "c": 10.093}, "sites": [["Mg", "1a", 0, 0, 0], ["Mg", "2h", "1/3", "2/3", 0.2464], ["Mg", "3j", 0.5018, 0.4982, 0], ["Mg", "3k", 0.4975, 0.5025, 0.5], ["Mg", "6n", 0.837, 0.163, 0.2602], ["Cu", "1b", 0, 0, 0.5]], "relaxed_in": "r²SCAN", "starting_structure": "a calculated one from the Materials Project"}, "ground_state": {"method": "r²SCAN", "program": "dft", "energy_above_hull_meV_per_atom": 41, "magnetic_order": "none"}, "notes_on_the_results": {"notes": ["The gradients are for atoms at rest. Vzz is the tensor's principal value of largest size, in 10²¹ V/m², and η its asymmetry. C_Q is the size of eQVzz/h, for ⁶³Cu, which has spin 3/2 and Q = −220 mb (Stone, IAEA, INDC(NDS)-0833, 2021). A site's number counts its element's sites in the structure's order. None is given as a value, since a gradient at Cu didn't settle.", "The gradient at Cu didn't settle, since its Vzz of about −0.06 changes by 0.09 on a coarser mesh of k-points.", "Vzz at other sites: Mg1 −0.08, Mg2 under 0.005 in size, Mg3 −0.13, Mg4 +0.10, Mg5 −0.06. Vzz at Mg1 is unsure, since it changes much with the k-points.", "At another element's site that isn't called unsure, a coarser mesh of k-points may change the gradient by up to a quarter, or by 0.04 × 10²¹ V/m² where it is small."]}, "run_times": {"this_property": ["r²SCAN single point with electric field gradients (16 atoms, 700 k-points): 16 s on 16 vCPUs (Intel Xeon).", "r²SCAN single point with electric field gradients (16 atoms, 320 k-points): 29 s on 4 vCPUs (AMD EPYC).", "Together these used 6.2 vCPU-minutes."]}}